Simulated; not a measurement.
{"formula": "Zn5TeSe4", "space_group": "I-4m2", "property": "large polarons", "method": {"name": "r²SCAN, by Fröhlich's model and Feynman's solution of it, from the band masses, the Born charges and the vibrations at Γ", "program": "dft", "known_error": "In our tests on six simple semiconductors and halides, the electrons' coupling lay within 20% of the value that follows from measurements in five (listed by Devreese, arXiv:cond-mat/0004497) and was half of it in CuCl (whose measured phonon we took from memory), and holes, edges of d or f bands and compounds of Pb, Bi or Po weren't tested."}, "notes": ["Spin–orbit coupling is left out. Where an edge is made of the levels of Te or Se, other than s levels, it can change that carrier's mass severalfold, and the other values change with the mass.", "Masses are in electron masses, at the polar phonons' energy from each band edge, and α is the Fröhlich coupling. The model leaves out short-range forces, which can trap a carrier whatever its α.", "The remaining notes are on the crystal's structure and ground state.", "The gap in r²SCAN is typically 20 to 30% too narrow, by our tests.", "With spin–orbit coupling a gap in r²SCAN is usually too narrow, so it needn't be nearer the real one than the gap without."], "values": {"electron_frohlich_coupling": 0.349, "electron_polaron_binding_meV": 10, "electron_polaron_mass_m_e": 0.13, "hole_frohlich_coupling": 0.796, "hole_polaron_binding_meV": 24, "hole_polaron_mass_m_e": 0.59, "mean_longitudinal_polar_phonon_meV": 30}, "structure": {"cell": {"a": 4.078, "c": 28.681}, "sites": [["Zn", "2a", 0, 0, 0], ["Zn", "4e", 0, 0, 0.1937], ["Zn", "4e", 0, 0, 0.4033], ["Te", "2c", 0, 0.5, 0.25], ["Se", "4f", 0, 0.5, 0.0483], ["Se", "4f", 0, 0.5, 0.6451]], "relaxed_in": "r²SCAN", "starting_structure": "a calculated one from the Materials Project"}, "ground_state": {"method": "r²SCAN", "program": "dft", "energy_above_hull_meV_per_atom": 15, "magnetic_order": "none"}, "notes_on_the_results": {"notes": ["ε∞ is 6.75 and ε₀ is 9.81, and 1/ε∞ − 1/ε₀, as a mean over directions, is 0.0463. The longitudinal polar modes that screen most lie at about 30 meV.", "Electrons, at Γ: the conductivity mass is 0.13, and α uses ⟨√m⟩² = 0.12. Summed over the polar modes, α is 0.35, and with a mean phonon of 30 meV the length √(ħ/2mω) is 32.3 Å. The polaron is bound by 10.3 meV, and its mass is 0.13.", "Holes, at Γ: the conductivity mass is 0.49, and α uses ⟨√m⟩² = 0.64, over 2 bands. Summed over the polar modes, α is 0.80, and with a mean phonon of 30 meV the length √(ħ/2mω) is 14.2 Å. The polaron is bound by 23.7 meV, and its mass is 0.59. With the band's anisotropy, the coupling adds to the polaron's mass, to first order, as α = 1.01 would in a round band. By direction and band, the masses run from about 0.11 to 6.7 or more, so one mass stands for them only roughly. The band is no ellipsoid, and by a rough estimate its warping could change the polaron's mass by a tenth to a fifth.", "Each band within 0.12 eV of an edge is calculated out to 0.4 Å⁻¹ from it, and interpolated smoothly between the calculated directions. The conductivity mass is from the carriers' mean squared speed in those bands, by Boltzmann's weights. Their kT is set to two fifths of the phonons' energy, so that a parabolic band's current would be carried at that energy.", "For the coupling and the range of masses, a band is taken as a parabola in each direction, which understates α and the polaron's mass where it flattens further out. Where it doesn't reach the phonons' energy, the parabola is fitted where it comes nearest to that, and is rough. In the coupling, a split-off band counts by its Boltzmann factor at 300 K, or is left out if it's over 0.04 eV away and flat in some direction. A polaron's mass is the conductivity mass times the factor that Feynman's whole solution gives for the ellipsoid that best fits its band."]}, "run_times": {"this_property": ["r²SCAN DFPT Γ-point phonons, permittivity and Born charges with their ground state (10 atoms, 81 k-points, 392-point k-mesh for the density and further k-points of its own for the field's response): 68 s on 16 vCPUs (AMD EPYC).", "r²SCAN single point with band energies, 2 runs (10 atoms, 49 k-points): 14 s (bands at 49 k-points) and 1.7 min (bands at 169 k-points) on 4 vCPUs.", "Together these used 26 vCPU-minutes."]}}